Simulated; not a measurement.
{"formula": "Re2P5", "space_group": "P-1", "property": "relaxed structure and formation energy", "method": {"name": "r²SCAN", "program": "our DFT code", "known_error": "On compounds other than oxides and halides in our tests, it missed measured formation enthalpies by 0.06 eV per atom and volumes by 1.6% on average. Its competing phases and elements may have used any of our builds. Put on one zero, their energies agreed within 0.13 meV per atom in nine of ten, but about one magnetic run in fifty ended in another state."}, "notes": ["A learned potential took the relaxation's first steps, and DFT finished it. No distortion of lower symmetry was looked for, except any that an order of spins or orbitals brings, so the crystal may be unstable against one.", "The values with spin–orbit coupling rest on a further run, with no atom moved. All the others leave it out. In our tests on six compounds, our DFT code and VASP differed by 0.01 eV per atom on average in the coupling's effect on the formation energy.", "The hull is built from a list of measured and predicted phases of these elements, in the same method. Most of those were relaxed by a learned potential and then loosely by DFT, which in a few left the potential's cell as it was.", "In our tests the cohesive energies of 22 transition metals missed by 0.4 eV per atom on average, and a compound carries its elements' errors in proportion.", "A label such as Re1 counts that element's sites, in the structure's order.", "The formation energy is relative to hcp Re and black P (measured enthalpies usually start from red P or else from white P, which lies higher).", "Our list of phases has no other structure of this formula, so none was compared."], "caution": "Some of these results are doubtful; see the notes after them.", "values": {"formation_energy_eV_per_atom": -0.444, "energy_above_hull_meV_per_atom": 0, "cohesive_energy_eV_per_atom": 5.02, "band_gap_eV": 0.65, "gap_is_direct": true, "least_direct_gap_eV": 0.65, "density_g_per_cm3": 7.98, "volume_Å3_per_atom": 15.68, "magnetic_order": "none", "formation_energy_with_spin_orbit_eV_per_atom": -0.417, "band_gap_with_spin_orbit_eV": 0.61, "least_direct_gap_with_spin_orbit_eV": 0.61, "dimensions_of_bonding": 3, "is_polar": false, "nearest_neighbours_Å": {"P–P": 2.1, "Re–P": 2.27}, "neighbours": {"Re1 and Re4": "6 P at 2.27 to 2.62 Å and 3 Re at 2.87 to 2.97 Å [ReP₆ octahedron, uneven bonds, angles 76 to 106°]", "Re2": "6 P at 2.28 to 2.47 Å and 2 Re at 2.87 and 2.97 Å [ReP₆ octahedron, angles 75 to 105°]", "Re3": "6 P at 2.28 to 2.58 Å and 2 Re at 2.90 and 2.94 Å [ReP₆ octahedron, uneven bonds, angles 81 to 106°]", "P1": "4 Re (1 at 2.37, 2 at 2.39 and 1 at 2.40 Å)", "P2, P5 and P6": "1 P at 2.22 to 2.26 Å and 3 Re at 2.37 to 2.62 Å", "P3 and P7": "3 P at 2.22 to 2.26 Å and 1 Re at 2.44 to 2.58 Å", "P4, P8 and P9": "2 P at 2.10 to 2.24 Å and 2 Re at 2.28 to 2.56 Å", "P10": "1 P at 2.10 Å and 3 Re (1 at 2.27, 1 at 2.28 and 1 at 2.30 Å)"}, "lowest_mixture_of_other_formulas": [{"formula": "Re6P13", "space_group": "R-3", "share_of_atoms": 0.74, "formation_energy_eV_per_atom": -0.438, "structure_is_from": "the Materials Project"}, {"formula": "ReP4", "space_group": "Pbca", "share_of_atoms": 0.26, "formation_energy_eV_per_atom": -0.399, "structure_is_from": "the Materials Project"}], "energy_above_that_mixture_meV_per_atom": -16}, "measured": ["Measured at an unlisted temperature: a = 7.329 Å, b = 8.229 Å, c = 8.336 Å, α = 69.82°, β = 67.72° and γ = 87.11° (Ruehl and Jeitschko, Inorganic Chemistry 21, 1886, 1982; COD 4344344). The relaxed volume is 1.0% larger. In the measured cell, the relaxed fractional coordinates put every atom within 0.02 Å of its measured place.", "Measured: volume 15.53 Å³/atom (diffraction)."], "structure": {"cell": {"a": 7.35, "b": 8.251, "c": 8.363, "alpha": 69.77, "beta": 67.88, "gamma": 87.07}, "sites": [["Re", "2i", 0.0566, 0.0879, 0.0976], ["Re", "2i", 0.1786, 0.5204, 0.2502], ["Re", "2i", 0.3037, 0.142, 0.7103], ["Re", "2i", 0.4258, 0.5783, 0.8577], ["P", "2i", 0.0228, 0.7823, 0.168], ["P", "2i", 0.108, 0.4158, 0.0479], ["P", "2i", 0.1364, 0.0403, 0.3679], ["P", "2i", 0.1607, 0.584, 0.5208], ["P", "2i", 0.2703, 0.8441, 0.7401], ["P", "2i", 0.281, 0.2532, 0.4034], ["P", "2i", 0.3188, 0.8354, 0.4648], ["P", "2i", 0.3755, 0.4517, 0.636], ["P", "2i", 0.3986, 0.0858, 0.9533], ["P", "2i", 0.4651, 0.6917, 0.056]], "relaxed_in": "r²SCAN", "before_relaxation": {"source": "a measured one from the Crystallography Open Database", "space_group": "P-1", "cell": {"a": 7.329, "b": 8.229, "c": 8.336, "alpha": 69.82, "beta": 67.72, "gamma": 87.11}, "sites": [["Re", "2i", 0.0562, 0.0886, 0.0974], ["Re", "2i", 0.1786, 0.5194, 0.2506], ["Re", "2i", 0.3042, 0.1415, 0.7098], ["Re", "2i", 0.4259, 0.5778, 0.8572], ["P", "2i", 0.0239, 0.7816, 0.1688], ["P", "2i", 0.1067, 0.4137, 0.0482], ["P", "2i", 0.1371, 0.0404, 0.3671], ["P", "2i", 0.1613, 0.5839, 0.5206], ["P", "2i", 0.2718, 0.8427, 0.7403], ["P", "2i", 0.2806, 0.2519, 0.405], ["P", "2i", 0.3196, 0.8352, 0.4642], ["P", "2i", 0.3757, 0.4515, 0.637], ["P", "2i", 0.3986, 0.0836, 0.9538], ["P", "2i", 0.4656, 0.6937, 0.0552]]}}, "notes_on_the_results": {"notes": ["With a gap as narrow as this crystal's, r²SCAN can put the wrong valley lowest, as it does in Ge.", "Through their 6 P, Re1, Re2 and Re4 each share edges with 3 Re, and corners with 5 Re (Re–P–Re 117 to 143°). Through its 6 P, Re3 shares edges with 2 Re, and corners with 5 Re (Re–P–Re 117 to 135°).", "The relaxed crystal is itself among the listed phases, one from the Materials Project, and the Materials Project or the COD lists a sample in its space group.", "No moments survive from a start with parallel spins.", "The band gap is direct, at Γ.", "At its size, the gap in r²SCAN is typically 20 to 40% too narrow, by our tests, and can be under half the real one."]}, "run_times": {"relaxation_and_ground_state": ["The learned potential PET-MAD, first guess at the structure, which DFT may not use (28 atoms): 14 s on 4 vCPUs (AMD EPYC).", "Our DFT code, r²SCAN single point, 4 runs (28 atoms): from 10 s (36 k-points) to 24 s (144 k-points) on 16 vCPUs (AMD EPYC), summing to 60 s.", "Our DFT code, r²SCAN relaxation (28 atoms, 48 k-points, 7 steps): 19 s on 16 vCPUs (AMD EPYC).", "Our DFT code, r²SCAN single point with band energies, 2 runs (28 atoms, 60 k-points): 14 s (bands at 7 k-points) and 32 s (bands at 178 k-points) on 16 vCPUs (AMD EPYC).", "Our DFT code, r²SCAN+SOC single point with band energies (28 atoms, 36 k-points, bands at 14 k-points): 40 s on 16 vCPUs (AMD EPYC).", "Together these used 45 vCPU-minutes."]}}